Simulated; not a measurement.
{"formula": "Rb2BaZn3F12", "space_group": "R-3m", "property": "magnetic ground state among collinear orders", "method": {"name": "r²SCAN", "program": "dft", "known_error": "On oxides and halides that come out as metals without a U in our tests, it told rightly whether a magnet has a net moment or is an antiferromagnet in 25 of 44, and gave moments to 32 of 38 that have no magnetic order. Its competing phases and elements may have used any of our builds. Put on one zero, their energies agreed within 0.13 meV per atom in nine of ten, but about one magnetic run in fifty ended in another state."}, "notes": ["The moments are spins alone, and a site's is that within a sphere whose radius is about 0.4 of its atom's shortest bond.", "A label such as F1 counts that element's sites, in the structure's order.", "Without a U, r²SCAN can turn an insulating oxide or halide with moments into a metal.", "r²SCAN can give a metal moments that are too large, or that the real one lacks, and can choose the wrong order."], "caution": "Some of these results are doubtful; see the notes after them.", "values": {"magnetic_order": "ferromagnetic", "kind_of_order_is_decided_in_this_method": false, "net_moment_μB_per_formula_unit": 2.0, "magnetisation_T": 0.083, "site_moments_μB": {"Zn": 0.22, "F1": 0.09, "F2": 0.14}, "spin_polarisation_at_fermi_level_percent": -100, "whole_band_gap_of_the_insulating_spin_eV": 6.69, "list_of_orders": [{"order": "parallel spins", "energy_meV_per_magnetic_atom": 0}, {"order": "spins opposed in none of the Zn–Zn pairs at 3.77 Å and all at 6.09 Å", "energy_meV_per_magnetic_atom": 0.4}, {"order": "spins opposed in 1/3 of the Zn–Zn pairs at 3.77 Å and 1/3 at 6.09 Å", "energy_meV_per_magnetic_atom": 14.2}, {"order": "spins opposed in 1/3 of the Zn–Zn pairs at 3.77 Å and 1/6 at 6.09 Å", "energy_meV_per_magnetic_atom": 14.5}]}, "structure": {"cell": {"a": 7.537, "c": 17.052}, "sites": [["Rb", "6c", 0, 0, 0.3927], ["Ba", "3a", 0, 0, 0], ["Zn", "9d", 0.5, 0, 0.5], ["F", "18h", 0.1261, 0.8739, 0.144], ["F", "18h", 0.1421, 0.8579, 0.7254]], "relaxed_in": "r²SCAN", "starting_structure": "a calculated one from the Alexandria database"}, "ground_state": {"method": "r²SCAN", "program": "dft", "energy_above_hull_meV_per_atom": 12}, "notes_on_the_results": {"notes": ["By their coarse meshes of k-points, the list's energies can be several meV off.", "The polarisation is averaged over about 0.1 eV, and is negative since it favours the minority spin.", "The magnetic order is undecided, since the lowest states are too close to rank with confidence. One of them has opposed spins and no net moment, and the values are for another. The pairs that F bridges at over 140° are Zn–F–Zn at 3.77 Å (140°).", "This is the lowest state found from nine collinear starts. The list's distances and energies, per Zn, are from rougher runs with fewer k-points, on the structure relaxed from parallel spins. With the full k-points, and relaxed only where that promised a gain, the best other state lies 0.4 meV per Zn higher. The list leaves out further states, from +34 up.", "The ground state's Fermi level lies about 0.3 eV below a gap of about 6.0 eV, with 2 holes between them for every 18 atoms. It is a half-metal, with its gap in the majority spin."]}}